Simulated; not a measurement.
{"material": "amorphous SiO₂/largely crystalline HfO₂ with an oxide layer of 75% Ac and 25% Sr", "family": "dipole layers between amorphous silica and largely crystalline hafnia", "design": {"dopant": "Ac", "codopant": "Sr", "share": 25}, "added_cations_1e14_per_cm2": {"Ac": 5.44, "Sr": 1.81}, "method": "Learned potentials made this structure. NEP89 quenched the two films, and PET-MAD relaxed them, and then, with every mass set to 25 u, melted the middle of the stack at 5000 K, held it at 3200 K for 4.5 ps, cooled it to 1400 K in 9 ps and then to 100 K, and relaxed it. r²SCAN at 500 eV (PAW, Γ point, dipole correction) then relaxed it for up to 12 steps, towards 0.12 eV/Å. Atoms tagged 0 stayed where the potentials put them, and those tagged 2 moved as one body. The undoped stacks' and crystalline oxides' values were calculated beforehand in the DFT code, with the same PAW files. A threshold shift is the vacuum step of a blank, which is the same stack with a layer of HfO₂, less this stack's.", "check_against_measurements": "This method missed its check: for six elements, differences between mean shifts were 0.32 V off, where 0.25 was allowed and predicting no change gives 0.44. That supports a large change's direction, and not its size. The other quantities are unchecked. No measured shift was compared for Ac. Measured with Sr alone, in other stacks: the most negative of five caps of unknown dose (Kirsch et al., Applied Physics Letters, 2008), whose shifts were 0.25 to 0.6 V in size (Sivasubramani et al., VLSI Symposium 2007).", "limits": "There is no silicon channel, gate metal or fixed charge, and the layer was put at the interface by hand. The potentials have no explicit long-range electrostatics. PET-MAD's energies favour large dipoles more than r²SCAN's do, so it probably exaggerates differences between layers. The slab's free faces can set its gap. The melt's height is fixed by an assumed volume for each oxide, which the added thickness mostly repeats.", "note": "This is one small glass. Its step scatters from glass to glass by 0.6 to 1.2 V, depending on the layer, so only the mean of many is a prediction. A state's shares are as the DFT code divides it among the atoms, and another division would give other shares.", "zero_of_the_shifts": "The blank only adds HfO₂ to HfO₂, which should shift nothing, yet its vacuum step lies 0.26 ± 0.05 V from that of the stack with no layer, for an unknown cause. So the zero of these shifts is unsure by about that much, and those from the blank were mostly more negative than the measured ones.", "threshold_shift_of_all_cells_V": {"mean": -0.721, "standard_error": 0.079, "cells": 128, "mean_from_the_stack_with_no_layer": -0.456}, "r2SCAN": {"vacuum_step_hafnia_less_silica_eV": -1.563, "slab_gap_eV": 3.599, "highest_filled_state_shares": {"Si": 0.04, "O": 0.95, "Hf": 0.0, "Sr": 0.01, "Ac": 0.0}, "lowest_empty_state_shares": {"Si": 0.0, "O": 0.39, "Hf": 0.61, "Sr": 0.0, "Ac": 0.0}, "threshold_shift_V": 0.322, "largest_force_left_eV_per_angstrom": 0.104, "dopants": {"Ac": {"effective_coordination_number": 5.65, "oxygen_bond_angstrom": 2.524, "share_of_its_oxygens_on_Si": 0.48, "share_of_its_oxygens_on_Hf": 0.52}, "Sr": {"effective_coordination_number": 4.89, "oxygen_bond_angstrom": 2.521, "share_of_its_oxygens_on_Si": 0.5, "share_of_its_oxygens_on_Hf": 0.5}}, "Si_O_Si_bridges": 42, "oxygens_on_one_Si": 12, "O_O_bonds": 0}, "structure_from_the_learned_potentials": {"cell_angstrom": [10.5, 10.5, 30.0], "elements": "Si Si O O O O Si Si O Si Si Si O O Si O O O O O Si Si Si O Si Si O O Si Si O Si O O O O O Si Si O O O O O O O O O O O Si O Si O O O Si O O O Si O O O O O O O O Si Si O O O O O Hf Hf Hf O O O Hf O O O O O Hf O Hf O Hf O O O O Hf O O Hf O Hf Hf Hf O O Hf Hf O Hf O O O O O Hf O O O O O Hf Hf Hf O Hf O Hf O O O O O O Hf O O O O O Hf O Hf Sr O O Ac Ac Ac Ac O O Ac O Sr O O O O O O Ac", "tags": "1110111010001000001010101001111100010000111001100100101001011110011001011121111112121222212121211222122211121122221211122121211222111122222211211111111111111111111", "positions_angstrom": [[4.456, 2.166, 13.454], [8.116, 1.066, 9.395], [1.722, 5.695, 9.8], [2.651, 1.291, 7.423], [3.508, 1.732, 12.227], [9.391, 9.024, 12.267], [6.392, 10.443, 13.586], [8.625, 1.405, 6.313], [8.63, 3.97, 11.628], [2.862, 2.906, 7.353], [1.826, 6.92, 8.706], [10.411, 3.842, 6.264], [5.214, 9.722, 14.404], [6.499, 3.457, 7.586], [7.624, 4.631, 7.631], [4.256, 3.054, 6.432], [7.015, 5.874, 6.807], [8.949, 10.359, 5.891], [6.89, 9.938, 12.121], [7.37, 8.236, 5.765], [0.487, 6.005, 14.427], [3.783, 0.12, 7.46], [2.496, 4.262, 10.121], [3.461, 9.398, 6.429], [7.886, 8.647, 11.915], [7.291, 8.768, 8.971], [8.755, 1.414, 7.956], [4.616, 3.809, 13.345], [8.82, 4.548, 13.157], [7.494, 3.925, 10.433], [1.572, 7.084, 13.976], [6.413, 6.481, 13.685], [2.096, 7.242, 5.56], [6.136, 8.044, 8.081], [7.091, 1.838, 5.827], [5.902, 6.892, 15.144], [9.135, 4.276, 7.176], [0.604, 6.722, 6.047], [6.324, 7.329, 6.618], [3.176, 3.6, 8.812], [0.976, 1.335, 12.755], [3.993, 1.972, 14.986], [7.326, 2.391, 9.982], [7.843, 4.937, 9.194], [9.776, 2.42, 5.681], [7.59, 8.063, 10.418], [1.598, 8.382, 9.426], [1.421, 3.504, 6.846], [3.222, 7.095, 7.883], [7.422, 5.197, 13.707], [3.409, 7.758, 6.405], [8.639, 8.682, 8.012], [4.881, 4.779, 12.056], [4.869, 7.239, 5.896], [3.019, 8.846, 11.481], [10.0, 7.893, 5.782], [8.78, 8.806, 6.364], [1.948, 0.503, 10.406], [7.026, 10.352, 9.219], [6.126, 4.366, 11.152], [2.001, 1.627, 11.577], [5.134, 6.23, 12.725], [1.652, 3.111, 10.887], [5.224, 0.85, 7.236], [3.758, 9.966, 8.921], [1.129, 4.638, 15.004], [3.597, 4.829, 11.139], [0.204, 5.249, 5.427], [0.657, 6.54, 7.664], [2.696, 9.561, 10.11], [5.748, 2.313, 6.714], [9.247, 0.738, 10.443], [8.669, 3.982, 19.423], [3.594, 2.523, 20.638], [7.936, 2.605, 24.568], [6.184, 0.77, 18.97], [7.446, 5.852, 19.266], [4.719, 4.268, 20.396], [5.073, 7.882, 20.48], [1.568, 7.984, 18.946], [0.669, 4.853, 18.649], [2.686, 6.11, 24.562], [10.402, 7.993, 20.294], [10.377, 2.608, 24.511], [1.042, 0.617, 18.882], [7.938, 6.104, 24.563], [2.679, 9.609, 24.565], [10.331, 7.861, 22.554], [9.082, 7.857, 24.141], [1.056, 9.6, 20.972], [6.495, 9.605, 23.04], [0.705, 2.658, 20.644], [9.083, 0.854, 24.143], [3.838, 9.456, 20.084], [7.608, 4.352, 22.751], [6.072, 4.283, 18.906], [9.034, 9.54, 20.81], [3.829, 0.856, 24.141], [5.081, 0.855, 22.556], [7.611, 0.853, 22.755], [2.12, 2.461, 18.985], [5.082, 7.854, 22.554], [3.829, 7.858, 24.138], [3.832, 4.357, 24.142], [10.313, 0.636, 20.519], [6.58, 7.776, 19.057], [9.354, 8.517, 18.568], [1.246, 6.11, 23.035], [7.68, 9.606, 19.276], [6.183, 6.001, 20.94], [6.496, 6.104, 23.04], [7.61, 7.856, 22.753], [5.081, 4.356, 22.558], [10.333, 0.856, 22.555], [1.092, 6.16, 20.867], [10.378, 6.109, 24.508], [2.289, 6.105, 18.771], [6.256, 9.622, 20.922], [2.909, 6.332, 16.911], [2.359, 7.86, 22.746], [2.361, 0.86, 22.749], [3.572, 1.112, 18.504], [6.495, 2.602, 23.041], [7.327, 2.531, 19.017], [1.243, 9.61, 23.036], [6.173, 2.588, 20.864], [4.76, 0.814, 20.41], [10.374, 9.61, 24.51], [1.246, 2.608, 23.038], [2.684, 2.609, 24.566], [7.997, 5.839, 17.382], [8.799, 1.065, 19.237], [9.066, 6.326, 20.383], [7.598, 2.494, 17.081], [5.12, 9.605, 24.508], [9.083, 4.354, 24.138], [5.126, 2.605, 24.514], [5.128, 6.109, 24.514], [7.931, 9.606, 24.573], [2.36, 4.358, 22.751], [3.846, 6.273, 20.073], [10.282, 4.634, 20.452], [10.332, 4.354, 22.552], [2.593, 9.695, 18.249], [0.865, 7.7, 11.754], [1.369, 2.738, 17.136], [9.924, 6.456, 15.558], [9.598, 4.123, 16.619], [5.7, 0.653, 16.526], [3.383, 8.231, 15.216], [8.008, 7.802, 16.107], [7.384, 7.64, 13.106], [7.604, 9.842, 17.241], [3.107, 4.04, 16.026], [9.172, 3.355, 14.163], [10.058, 0.23, 17.005], [10.041, 5.659, 13.079], [3.294, 4.157, 18.699], [7.7, 0.041, 14.548], [1.656, 9.556, 16.514], [4.26, 9.258, 17.212], [5.931, 1.5, 13.273], [9.222, 1.161, 12.667]]}, "structure_after_r2SCAN": {"cell_angstrom": [10.5, 10.5, 30.0], "elements": "Si Si O O O O Si Si O Si Si Si O O Si O O O O O Si Si Si O Si Si O O Si Si O Si O O O O O Si Si O O O O O O O O O O O Si O Si O O O Si O O O Si O O O O O O O O Si Si O O O O O Hf Hf Hf O O O Hf O O O O O Hf O Hf O Hf O O O O Hf O O Hf O Hf Hf Hf O O Hf Hf O Hf O O O O O Hf O O O O O Hf Hf Hf O Hf O Hf O O O O O O Hf O O O O O Hf O Hf Sr O O Ac Ac Ac Ac O O Ac O Sr O O O O O O Ac", "tags": "1110111010001000001010101001111100010000111001100100101001011110011001011121111112121222212121211222122211121122221211122121211222111122222211211111111111111111111", "positions_angstrom": [[4.514, 2.202, 13.425], [8.137, 1.048, 9.402], [1.71, 5.679, 9.776], [2.651, 1.291, 7.423], [3.569, 1.75, 12.199], [9.413, 9.035, 12.248], [6.432, 10.489, 13.545], [8.625, 1.405, 6.313], [8.623, 3.978, 11.612], [2.862, 2.906, 7.353], [1.826, 6.92, 8.706], [10.411, 3.842, 6.264], [5.257, 9.779, 14.361], [6.499, 3.457, 7.586], [7.624, 4.631, 7.631], [4.256, 3.054, 6.432], [7.015, 5.874, 6.807], [8.949, 10.359, 5.891], [6.93, 9.982, 12.082], [7.37, 8.236, 5.765], [0.488, 6.068, 14.381], [3.783, 0.12, 7.46], [2.486, 4.255, 10.124], [3.461, 9.398, 6.429], [7.906, 8.673, 11.901], [7.291, 8.768, 8.971], [8.755, 1.414, 7.956], [4.649, 3.849, 13.314], [8.84, 4.578, 13.129], [7.493, 3.909, 10.419], [1.566, 7.162, 13.945], [6.416, 6.504, 13.63], [2.096, 7.242, 5.56], [6.136, 8.044, 8.081], [7.091, 1.838, 5.827], [5.858, 6.878, 15.079], [9.135, 4.276, 7.176], [0.604, 6.722, 6.047], [6.324, 7.329, 6.618], [3.176, 3.6, 8.812], [1.058, 1.318, 12.808], [4.069, 2.004, 14.961], [7.351, 2.374, 9.976], [7.843, 4.937, 9.194], [9.776, 2.42, 5.681], [7.592, 8.062, 10.415], [1.605, 8.387, 9.411], [1.421, 3.504, 6.846], [3.222, 7.095, 7.883], [7.432, 5.229, 13.647], [3.409, 7.758, 6.405], [8.639, 8.682, 8.012], [4.889, 4.797, 12.004], [4.869, 7.239, 5.896], [3.045, 8.831, 11.466], [10.0, 7.893, 5.782], [8.78, 8.806, 6.364], [1.978, 0.503, 10.422], [7.026, 10.352, 9.219], [6.091, 4.32, 11.08], [2.039, 1.624, 11.598], [5.184, 6.264, 12.609], [1.661, 3.099, 10.894], [5.224, 0.85, 7.236], [3.758, 9.966, 8.921], [1.155, 4.718, 14.973], [3.57, 4.857, 11.137], [0.204, 5.249, 5.427], [0.657, 6.54, 7.664], [2.707, 9.562, 10.112], [5.748, 2.313, 6.714], [9.285, 0.71, 10.422], [8.819, 4.064, 19.469], [3.759, 2.614, 20.652], [8.093, 2.697, 24.578], [6.336, 0.854, 18.971], [7.614, 5.929, 19.292], [4.866, 4.37, 20.391], [5.248, 7.975, 20.478], [1.761, 8.063, 18.968], [0.816, 4.955, 18.654], [2.843, 6.201, 24.572], [10.582, 8.082, 20.287], [10.534, 2.699, 24.521], [1.212, 0.684, 18.914], [8.095, 6.195, 24.573], [2.836, 9.7, 24.576], [10.488, 7.952, 22.564], [9.239, 7.948, 24.151], [1.225, 9.689, 20.996], [6.652, 9.696, 23.051], [0.885, 2.748, 20.671], [9.24, 0.946, 24.153], [4.015, 9.544, 20.101], [7.766, 4.443, 22.762], [6.231, 4.368, 18.947], [9.207, 9.629, 20.83], [3.986, 0.948, 24.151], [5.239, 0.946, 22.566], [7.768, 0.944, 22.765], [2.274, 2.534, 18.988], [5.239, 7.946, 22.564], [3.987, 7.949, 24.148], [3.989, 4.448, 24.153], [10.479, 0.724, 20.528], [6.755, 7.868, 19.073], [9.544, 8.62, 18.598], [1.403, 6.201, 23.045], [7.862, 9.701, 19.276], [6.347, 6.1, 20.967], [6.653, 6.195, 23.05], [7.767, 7.948, 22.763], [5.239, 4.447, 22.568], [10.49, 0.948, 22.565], [1.271, 6.24, 20.895], [10.536, 6.2, 24.518], [2.454, 6.178, 18.742], [6.429, 9.715, 20.941], [3.004, 6.388, 16.882], [2.517, 7.952, 22.757], [2.518, 0.951, 22.76], [3.734, 1.194, 18.514], [6.652, 2.694, 23.051], [7.474, 2.61, 19.044], [1.4, 9.701, 23.046], [6.338, 2.662, 20.891], [4.924, 0.903, 20.41], [10.531, 9.701, 24.52], [1.403, 2.7, 23.048], [2.842, 2.7, 24.577], [8.102, 5.91, 17.414], [8.953, 1.167, 19.279], [9.246, 6.421, 20.388], [7.698, 2.581, 17.113], [5.278, 9.696, 24.519], [9.24, 4.445, 24.148], [5.284, 2.696, 24.525], [5.285, 6.2, 24.524], [8.088, 9.697, 24.584], [2.518, 4.45, 22.762], [4.032, 6.369, 20.04], [10.454, 4.731, 20.444], [10.489, 4.446, 22.563], [2.775, 9.771, 18.247], [0.856, 7.722, 11.731], [1.464, 2.783, 17.168], [9.895, 6.515, 15.482], [9.684, 4.197, 16.61], [5.845, 0.743, 16.495], [3.438, 8.294, 15.174], [7.962, 7.862, 16.08], [7.386, 7.689, 13.104], [7.793, 9.944, 17.249], [3.166, 4.089, 15.962], [9.197, 3.399, 14.146], [10.244, 0.322, 17.004], [10.066, 5.684, 13.018], [3.441, 4.234, 18.706], [7.733, 0.077, 14.518], [1.798, 9.67, 16.541], [4.408, 9.305, 17.211], [5.998, 1.557, 13.236], [9.262, 1.198, 12.665]]}, "run_times": ["melt and quench of 2 cells with the learned potential PET-MAD, 64 runs (163 atoms): 2,123 to 6,211 s each on 4 vCPUs (AMD EPYC, Intel Xeon).", "r²SCAN relaxation, 128 runs (163 atoms): 343 to 2,501 s each on 16 vCPUs (AMD EPYC, Intel Xeon).", "HSE06 single point, 4 runs (163 atoms): 776 to 2,224 s each on 16 vCPUs (AMD EPYC, Intel Xeon)."]}